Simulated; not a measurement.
{"formula": "AgRuO3", "space_group": "R-3c", "property": "infrared spectrum", "method": {"name": "r²SCAN, from the harmonic vibrations at Γ and the Born charges, with those charges from Berry phases, and with the electronic permittivity in HSE06", "program": "dft", "known_error": "In our tests of r²SCAN on 200 measured infrared and Raman lines of 41 crystals, half of the frequencies were within 1.6% and nine in ten within 7%, soft ones worst, but no intensity was compared with a measurement; none of those tests was on a magnet."}, "notes": ["In our tests HSE06's electronic permittivity was 5% below the measured one in MnO, and 7 to 25% below PBEsol+U's in four oxides.", "By symmetry, the optical modes are 5A1g + 10Eg, seen in Raman spectra alone; 4A2u + 9Eu, seen in infrared spectra alone; and 5A1u + 5A2g, seen in neither.", "Only a few kinds of bond are examined in naming a mode's motion, so it may also stretch others.", "The lines are at their harmonic, transverse frequencies. Stability away from Γ wasn't calculated. Intensities are areas, averaged over directions and for a mole of the formula as it's written. A relative one has the largest as 100, and is null where symmetry forbids the line. Brackets give the direction of the field that is absorbed. Only the main shares of the kinetic energy are given.", "The remaining notes are on the crystal's structure and ground state.", "r²SCAN can choose the wrong magnetic order, or give one to a crystal that really has none."], "caution": "Some of these results are doubtful; see the notes after them.", "structure": {"cell": {"a": 5.23, "c": 32.234}, "sites": [["Ag", "12c", 0, 0, 0.0694], ["Ru", "12c", 0, 0, 0.1687], ["O", "36f", 0.006, 0.3833, 0.0331]], "relaxed_in": "r²SCAN", "starting_structure": "a calculated one from the Open Quantum Materials Database"}, "values": {"infrared_active_lines": 13, "strongest_line_cm-1": 439, "its_intensity_km_per_mol": 4539, "total_intensity_km_per_mol": 7410, "highest_polar_longitudinal_frequency_cm-1": 673, "lines": [{"frequency_cm-1": 3, "symmetry": "Eu (⊥ c)", "relative_intensity": 0, "raman_active": false, "kinetic_energy": "Ru 48%, Ag 29%, O 23%"}, {"frequency_cm-1": 71, "symmetry": "Eg", "relative_intensity": null, "raman_active": true, "kinetic_energy": "Ag 99%"}, {"frequency_cm-1": 84, "symmetry": "A1u", "relative_intensity": null, "raman_active": false, "kinetic_energy": "Ag 91%"}, {"frequency_cm-1": 90, "symmetry": "A1g", "relative_intensity": null, "raman_active": true, "kinetic_energy": "Ag 98%"}, {"frequency_cm-1": 92, "symmetry": "Eg", "relative_intensity": null, "raman_active": true, "kinetic_energy": "Ag 98%"}, {"frequency_cm-1": 100, "symmetry": "Eu (⊥ c)", "relative_intensity": 0, "raman_active": false, "kinetic_energy": "Ag 56%, Ru 31%"}, {"frequency_cm-1": 110, "symmetry": "A1u", "relative_intensity": null, "raman_active": false, "kinetic_energy": "Ru 63%, O 31%"}, {"frequency_cm-1": 112, "symmetry": "A2g", "relative_intensity": null, "raman_active": false, "kinetic_energy": "Ag 99%"}, {"frequency_cm-1": 115, "symmetry": "Eu (⊥ c)", "relative_intensity": 0, "raman_active": false, "kinetic_energy": "Ag 72%, Ru 19%"}, {"frequency_cm-1": 123, "symmetry": "A2u (∥ c)", "relative_intensity": 1, "raman_active": false, "kinetic_energy": "Ag 54%, O 27%, Ru 19%"}, {"frequency_cm-1": 170, "symmetry": "A1g", "relative_intensity": null, "raman_active": true, "kinetic_energy": "Ru 94%"}, {"frequency_cm-1": 171, "symmetry": "A2g", "relative_intensity": null, "raman_active": false, "kinetic_energy": "Ru 94%"}, {"frequency_cm-1": 204, "symmetry": "Eg", "relative_intensity": null, "raman_active": true, "kinetic_energy": "O 89%"}, {"frequency_cm-1": 211, "symmetry": "Eg", "relative_intensity": null, "raman_active": true, "kinetic_energy": "O 88%"}, {"frequency_cm-1": 266, "symmetry": "A2u (∥ c)", "relative_intensity": 0, "raman_active": false, "kinetic_energy": "O 82%"}, {"frequency_cm-1": 269, "symmetry": "A1u", "relative_intensity": null, "raman_active": false, "kinetic_energy": "O 88%"}, {"frequency_cm-1": 298, "symmetry": "Eu (⊥ c)", "relative_intensity": 8, "raman_active": false, "kinetic_energy": "O 89%"}, {"frequency_cm-1": 301, "symmetry": "Eu (⊥ c)", "relative_intensity": 5, "raman_active": false, "kinetic_energy": "O 91%"}, {"frequency_cm-1": 316, "symmetry": "Eg", "relative_intensity": null, "raman_active": true, "kinetic_energy": "Ru 77%, O 22%"}, {"frequency_cm-1": 319, "symmetry": "Eg", "relative_intensity": null, "raman_active": true, "kinetic_energy": "Ru 76%, O 23%"}, {"frequency_cm-1": 331, "symmetry": "A2g", "relative_intensity": null, "raman_active": false, "kinetic_energy": "O 100%"}, {"frequency_cm-1": 335, "symmetry": "A1g", "relative_intensity": null, "raman_active": true, "kinetic_energy": "O 99%"}, {"frequency_cm-1": 439, "symmetry": "Eu (⊥ c)", "relative_intensity": 100, "raman_active": false, "kinetic_energy": "O 79%, Ru 21%", "motion": "stretches Ru–O"}, {"frequency_cm-1": 449, "symmetry": "Eu (⊥ c)", "relative_intensity": 15, "raman_active": false, "kinetic_energy": "O 82%, Ru 18%", "motion": "stretches Ru–O"}, {"frequency_cm-1": 457, "symmetry": "A1g", "relative_intensity": null, "raman_active": true, "kinetic_energy": "O 96%", "motion": "stretches Ru–O"}, {"frequency_cm-1": 465, "symmetry": "A2g", "relative_intensity": null, "raman_active": false, "kinetic_energy": "O 96%", "motion": "stretches Ru–O"}, {"frequency_cm-1": 483, "symmetry": "Eu (⊥ c)", "relative_intensity": 9, "raman_active": false, "kinetic_energy": "O 99%", "motion": "stretches Ru–O"}, {"frequency_cm-1": 505, "symmetry": "Eu (⊥ c)", "relative_intensity": 9, "raman_active": false, "kinetic_energy": "O 97%", "motion": "stretches Ru–O"}, {"frequency_cm-1": 511, "symmetry": "Eg", "relative_intensity": null, "raman_active": true, "kinetic_energy": "O 99%", "motion": "stretches Ru–O"}, {"frequency_cm-1": 514, "symmetry": "Eg", "relative_intensity": null, "raman_active": true, "kinetic_energy": "O 98%", "motion": "stretches Ru–O"}, {"frequency_cm-1": 522, "symmetry": "A2u (∥ c)", "relative_intensity": 14, "raman_active": false, "kinetic_energy": "O 73%, Ru 27%", "motion": "stretches Ru–O"}, {"frequency_cm-1": 535, "symmetry": "Eg", "relative_intensity": null, "raman_active": true, "kinetic_energy": "O 89%", "motion": "stretches Ru–O"}, {"frequency_cm-1": 562, "symmetry": "Eg", "relative_intensity": null, "raman_active": true, "kinetic_energy": "O 89%", "motion": "stretches Ru–O"}, {"frequency_cm-1": 580, "symmetry": "A1u", "relative_intensity": null, "raman_active": false, "kinetic_energy": "O 75%, Ru 25%", "motion": "stretches Ru–O"}, {"frequency_cm-1": 590, "symmetry": "A2g", "relative_intensity": null, "raman_active": false, "kinetic_energy": "O 100%", "motion": "stretches Ru–O"}, {"frequency_cm-1": 596, "symmetry": "A1g", "relative_intensity": null, "raman_active": true, "kinetic_energy": "O 100%", "motion": "stretches Ru–O"}, {"frequency_cm-1": 626, "symmetry": "A2u (∥ c)", "relative_intensity": 0, "raman_active": false, "kinetic_energy": "O 100%", "motion": "stretches Ru–O"}, {"frequency_cm-1": 629, "symmetry": "A1u", "relative_intensity": null, "raman_active": false, "kinetic_energy": "O 100%", "motion": "stretches Ru–O"}]}, "ground_state": {"method": "r²SCAN", "program": "dft", "energy_above_hull_meV_per_atom": 0, "magnetic_order": "antiferromagnetic"}, "notes_on_the_results": {"notes": ["Those differ slightly, which adds to the error of any difference between the runs, and can by itself fail a check.", "The Born charges, as means over directions and each element's atoms, are 1.37 for Ag, 7.03 for Ru and −2.80 for O. A line's dipole needn't follow from the mean Born charges, since their principal values run from 3.54 to 8.78 for Ru and from −5.03 to −1.21 for O.", "The polar mode at 3 cm⁻¹ is so soft that a small error in the forces would move it far.", "The lowest vibration at Γ, at 3 cm⁻¹, is too near zero to tell whether the crystal would distort.", "The remaining notes are on the crystal's structure and ground state.", "Without a U, the gap in r²SCAN of a compound with moments on an open d shell can be several times too narrow.", "The ground state leaves out spin–orbit coupling, which is strong on Ru, and can change or remove the moments, and with them the order and any gap."]}, "run_times": {"this_property": ["r²SCAN finite-difference Γ-point phonons with their ground state (20 atoms, 196 k-points, spin-polarised): 18 min on 16 vCPUs (Intel Xeon).", "r²SCAN single point with Berry-phase polarisation, 11 runs (20 atoms, 7×7×7 k-mesh, spin-polarised): 34 s to 2.9 min each on 16 vCPUs (Intel Xeon), summing to 22 min.", "HSE06 single point (20 atoms, 49 k-points, spin-polarised): 99 s on 16 vCPUs (Intel Xeon).", "HSE06 DFPT permittivity and Born charges with their ground state (20 atoms, 49 k-points, further k-points of its own for the field's response, spin-polarised): 5.5 min on 32 vCPUs (AMD EPYC).", "r²SCAN finite-difference Γ-point phonons with their ground state (20 atoms, 722 k-points, spin-polarised): 80 min on 16 vCPUs (Intel Xeon).", "Together these used 35 vCPU-hours."]}}